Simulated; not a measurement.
{"formula": "C8H12FNO4S", "space_group": "P-1", "property": "relaxed structure and formation energy", "method": {"name": "r²SCAN+rVV10", "program": "dft", "known_error": "On molecular and organic crystals with hydrogen in our tests, none with a Hubbard U, it put 14 formation energies 0.1 eV per atom below their measured enthalpies, and made volumes 5% too small, on average. Its competing phases and elements may have used any of our builds. Put on one zero, their energies agreed within 0.13 meV per atom in nine of ten, but about one magnetic run in fifty ended in another state."}, "notes": ["The hull is built from a list of measured and predicted phases of these elements, in the same method. Most of those were relaxed by a learned potential and then loosely by DFT, which in a few left the potential's cell as it was.", "The formation energy leaves out zero-point energy, which matters with so much hydrogen.", "The cohesive energy is relative to free atoms, and not to free molecules.", "An organic compound can lie far above the hull and still keep, since its bonds change only over high barriers.", "The groups are judged by their atoms' distances, and leave out bonds to metals.", "A label such as C1 counts that element's sites, in the structure's order.", "The formation energy is relative to graphite, H₂ molecules, O₂ molecules, N₂ molecules, orthorhombic S₈ and F₂ molecules.", "Our list of phases has no other structure of this formula, so none was compared.", "In a crystal of molecules, the gap in r²SCAN+rVV10 was typically 35 to 45% narrower than by G₀W₀ in our tests."], "structure": {"cell": {"a": 6.917, "b": 7.479, "c": 9.624, "alpha": 80.61, "beta": 81.14, "gamma": 78.35}, "sites": [["C", "2i", 0.0313, 0.357, 0.3031], ["C", "2i", 0.0505, 0.6147, 0.1129], ["C", "2i", 0.0532, 0.2218, 0.9711], ["C", "2i", 0.2499, 0.167, 0.9543], ["C", "2i", 0.2631, 0.4015, 0.7342], ["C", "2i", 0.3039, 0.2547, 0.6318], ["C", "2i", 0.3803, 0.2631, 0.8424], ["C", "2i", 0.4663, 0.1414, 0.7213], ["H", "2i", 0.0411, 0.8485, 0.9466], ["H", "2i", 0.0541, 0.3871, 0.4061], ["H", "2i", 0.0685, 0.7422, 0.6806], ["H", "2i", 0.1726, 0.2984, 0.2475], ["H", "2i", 0.1814, 0.1797, 0.6432], ["H", "2i", 0.3189, 0.0501, 1.0236], ["H", "2i", 0.3497, 0.2987, 0.5201], ["H", "2i", 0.3394, 0.5164, 0.6922], ["H", "2i", 0.3577, 0.674, 0.9188], ["H", "2i", 0.4736, -0.0077, 0.7484], ["H", "2i", 0.4287, 0.3745, 0.1495], ["H", "2i", 0.4901, 0.3135, 0.8891], ["O", "2i", 0.1485, 0.9208, 0.259], ["O", "2i", 0.2331, 0.5617, 0.0808], ["O", "2i", 0.2883, 0.636, 0.408], ["O", "2i", 0.4501, 0.716, 0.8384], ["N", "2i", 0.058, 0.4767, 0.7817], ["S", "2i", 0.2924, 0.8233, 0.3491], ["F", "2i", 0.2605, 0.9345, 0.481]], "relaxed_in": "r²SCAN+rVV10", "before_relaxation": {"source": "a measured one from the Crystallography Open Database", "space_group": "P-1", "cell": {"a": 6.993, "b": 7.701, "c": 10.309, "alpha": 79.65, "beta": 81.79, "gamma": 80}, "sites": [["C", "2i", 0.0317, 0.3687, 0.3005], ["C", "2i", 0.0449, 0.6149, 0.1163], ["C", "2i", 0.0566, 0.2236, 0.9617], ["C", "2i", 0.246, 0.1661, 0.9399], ["C", "2i", 0.2583, 0.3964, 0.7316], ["C", "2i", 0.2848, 0.2596, 0.6353], ["C", "2i", 0.3743, 0.2574, 0.8305], ["C", "2i", 0.4427, 0.1419, 0.7169], ["H", "2i", 0.017, 0.8409, 0.9702], ["H", "2i", 0.0468, 0.3945, 0.3859], ["H", "2i", 0.0496, 0.7225, 0.6883], ["H", "2i", 0.1577, 0.328, 0.2564], ["H", "2i", 0.1697, 0.2044, 0.6369], ["H", "2i", 0.3007, 0.0657, 0.9946], ["H", "2i", 0.3343, 0.3052, 0.5451], ["H", "2i", 0.3336, 0.4935, 0.6938], ["H", "2i", 0.3678, 0.6837, 0.9172], ["H", "2i", 0.4195, 0.0179, 0.7434], ["H", "2i", 0.4425, 0.3556, 0.139], ["H", "2i", 0.4808, 0.3017, 0.8607], ["O", "2i", 0.1842, 0.9274, 0.2584], ["O", "2i", 0.2202, 0.5597, 0.0818], ["O", "2i", 0.2984, 0.6573, 0.4035], ["O", "2i", 0.4515, 0.7165, 0.8533], ["N", "2i", 0.059, 0.4696, 0.7794], ["S", "2i", 0.3164, 0.8402, 0.3542], ["F", "2i", 0.2871, 0.9432, 0.4668]]}}, "values": {"formation_energy_eV_per_atom": -0.434, "energy_above_hull_meV_per_atom": 254, "cohesive_energy_eV_per_atom": 4.5, "band_gap_eV": 3.56, "gap_is_direct": false, "least_direct_gap_eV": 3.68, "density_g_per_cm3": 1.65, "volume_Å3_per_atom": 8.84, "magnetic_order": "none", "covalent_groups_of_non_metals_per_formula_unit": {"C8H10FNO3S": 1, "H2O": 1}, "dimensions_of_bonding": 0, "is_polar": false, "nearest_neighbours_Å": {"H–O": 0.97, "C–H": 1.08, "C–O": 1.25, "C–N": 1.34, "O–S": 1.43, "S–F": 1.59}, "neighbours": {"C1": "3 H (1 at 1.08 and 2 at 1.09 Å) and 1 N at 1.45 Å", "C2": "1 O at 1.25 Å, 1 N at 1.34 Å and 1 C at 1.47 Å", "C3 and C4": "1 H at 1.08 Å and 2 C at 1.33 to 1.48 Å (C–C–C 122 to 123°)", "C5": "1 H at 1.09 Å, 1 N at 1.45 Å and 2 C at 1.54 and 1.55 Å", "C6": "2 H at 1.09 Å (110° apart) and 2 C at 1.55 Å (C–C–C 89°)", "C7": "1 H at 1.09 Å and 3 C (1 at 1.48, 1 at 1.54 and 1 at 1.57 Å)", "C8": "1 H at 1.10 Å, 2 C at 1.55 and 1.57 Å (C–C–C 89°) and 1 S at 1.76 Å", "H1, H2, H3, H4, H5, H6, H7, H8, H10 and H12": "1 C at 1.08 to 1.10 Å", "H9 and H11": "1 O at 0.97 to 0.98 Å, facing 1 O at 1.83 to 1.85 Å (O–H···O 165 to 168°)", "O1 and O3": "1 S at 1.43 Å", "O2": "1 C at 1.25 Å", "O4": "2 H at 0.97 and 0.98 Å (102° apart)", "N": "3 C (1 at 1.34 and 2 at 1.45 Å)", "S": "2 O at 1.43 Å (120° apart), 1 F at 1.59 Å and 1 C at 1.76 Å", "F": "1 S at 1.59 Å"}, "lowest_mixture_of_other_formulas": [{"formula": "H2O", "space_group": "R-3", "share_of_atoms": 0.444, "formation_energy_eV_per_atom": -1.067, "structure_is_from": "the Materials Project"}, {"formula": "C", "share_of_atoms": 0.296}, {"formula": "NH4F", "space_group": "P-43m", "share_of_atoms": 0.222, "formation_energy_eV_per_atom": -0.962, "structure_is_from": "our own calculations"}, {"formula": "S", "share_of_atoms": 0.037}], "energy_above_that_mixture_meV_per_atom": 254}, "measured": ["Measured at 298 K: a = 6.993 Å, b = 7.701 Å, c = 10.309 Å, α = 79.65°, β = 81.79° and γ = 80.00° (Liu et al., Organic & biomolecular chemistry, 2020; COD 7157501). The relaxed volume is 10.7% smaller. In the measured cell, the relaxed fractional coordinates put every atom but H within 0.27 Å of its measured place, and every H within 0.41 Å. A measured place of H is often rough, above all where it was found with X-rays, which hardly see H and put it too near the atom that it is bonded to. One S atom's nearest F in the measured crystal lies at 1.49 Å, and in the relaxed one those two lie 1.59 Å apart. Either the calculation or the measurement may be at fault, since published coordinates are often much less sure than the cell."], "notes_on_the_results": {"notes": ["DFT reaches this structure both by itself and after a learned potential has taken the relaxation's first steps. No distortion of lower symmetry was looked for, except any that an order of spins or orbitals brings, so the crystal may be unstable against one.", "Its volume ends 11% smaller and its cell's c ends 7% shorter than in the measured structure from which it began. The calculation leaves out thermal and zero-point expansion.", "The strongest bonds, judged by their lengths, form separate C₈H₁₀O₃NSF and H₂O groups, and the shortest contact between those is H–O at 1.83 Å. Between atoms other than H it is O–O at 2.79 Å.", "The NH₄F in the mixture lies 11 meV per atom below a measured form, which is in space group P6_3mc (COD 2107259).", "No moments survive from a start with parallel spins.", "The band gap is indirect, from the zone-boundary point k = (0.5, 0.5, 0) to Γ. The least direct gap lies at the zone-boundary point k = (0.5, 0.5, 0). Here k is in the reciprocal axes of the conventional cell."]}, "run_times": {"relaxation_and_ground_state": ["The learned potential PET-MAD, first guess at the structure, which DFT may not use (54 atoms): 40 s on 4 vCPUs (AMD EPYC).", "r²SCAN+rVV10 single point, 2 runs (54 atoms, 18 k-points, spin-polarised): 9 to 11 s each on 16 vCPUs (AMD EPYC).", "r²SCAN+rVV10 relaxation, 5 runs (54 atoms): from 11 s (24 k-points, 2 steps) to 33 s (18 k-points, 18 steps) on 16 vCPUs (AMD EPYC), summing to 2.0 min.", "r²SCAN+rVV10 single point with band energies, 3 runs (54 atoms, 24 k-points): from 9 s (bands at 15 k-points) to 19 s (bands at 91 k-points) on 16 vCPUs (AMD EPYC), summing to 40 s.", "Together these used 51 vCPU-minutes."]}}